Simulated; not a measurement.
{"formula": "Sn4SbTeSe2", "space_group": "P2/m", "property": "plasma frequency and Fermi velocity", "method": {"name": "r²SCAN+rVV10", "program": "The DFT code and BoltzTraP2 26.3.1", "known_error": "In our tests on 28 metals, its plasma frequencies missed the measured ones by 13% in the median and were mostly too high, most of all in the magnets Fe and FeSn, at 1.7 and 2.6 times the measured."}, "notes": ["BoltzTraP2 interpolated the bands from 1808 irreducible k-points. The sums over the Fermi surface are at 300 K, without spin–orbit coupling. The plasma frequency is Drude's, unscreened. All electrons are taken to have one mean free path λ, which isn't calculated. Correlations that make electrons heavier are left out."], "structure": {"cell": {"a": 7.404, "b": 4.307, "c": 7.491, "beta": 109.57}, "sites": [["Sn", "2m", 0.2626, 0, 0.7595], ["Sn", "2n", 0.2561, 0.5, 0.2458], ["Sb", "1a", 0, 0, 0], ["Te", "1f", 0, 0.5, 0.5], ["Se", "1e", 0.5, 0.5, 0], ["Se", "1g", 0.5, 0, 0.5]], "relaxed_in": "r²SCAN+rVV10", "starting_structure": "a calculated one from the Alexandria database"}, "values": {"plasma_frequency_eV": 4.14, "rms_fermi_velocity_1e5_m_per_s": 6.86, "resistivity_times_mean_free_path_1e-16_ohm_m2": 21.4, "lowest_plasma_frequency_eV": 4.0, "highest_plasma_frequency_eV": 4.21, "resistivity_times_mean_free_path_along_best_axis_1e-16_ohm_m2": 20.4, "resistivity_times_mean_free_path_along_worst_axis_1e-16_ohm_m2": 22.6}, "ground_state": {"method": "r²SCAN+rVV10", "program": "dft", "energy_above_hull_meV_per_atom": 62, "magnetic_order": "none"}, "notes_on_the_results": {"notes": ["The plasma frequency is 4.21 eV along b, 4.20 at 13° from [101] and 4.00 at 14° from [10−1], with a root mean square of 4.14. On their own k-mesh, these sums have 0.39 states per eV and atom at the Fermi level.", "The resistivity times λ is 20.4 × 10⁻¹⁶ Ω m² along b, 21.2 at 9° from the normal to the ab plane and 22.6 at 9° from a, with a harmonic mean of 21.4."]}, "run_times": {"this_property": ["r²SCAN+rVV10 single point with band energies, 7 runs (8 atoms, 224 k-points): from 11 s (bands at 100 k-points) to 42 s (bands at 1,808 k-points) on 16 vCPUs (AMD EPYC), summing to 2.3 min.", "BoltzTraP2, band interpolation and Boltzmann transport, 4 runs (8 atoms, 3 bands): from 6 s (100 irreducible k-points) to 18 s (1,808 irreducible k-points) on 4 vCPUs (AMD EPYC), summing to 38 s.", "Together these used 39 vCPU-minutes."]}}